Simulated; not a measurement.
{"formula": "La2Co3RuAs4", "space_group": "P-4m2", "property": "magnetic ground state among collinear orders", "method": {"name": "r²SCAN", "program": "dft", "known_error": "On metals of V to Ni other than oxides and halides in our tests, it told rightly whether a magnet has a net moment or is an antiferromagnet in 82 of 96, made strong magnets' net moments 14% too large on average, and gave moments to 13 of 22 that have no magnetic order. Its competing phases and elements may have used any of our builds. Put on one zero, their energies agreed within 0.13 meV per atom in nine of ten, but about one magnetic run in fifty ended in another state."}, "notes": ["The moments are spins alone, and a site's is that within a sphere whose radius is about 0.4 of its atom's shortest bond.", "A label such as Co1 counts that element's sites, in the structure's order.", "r²SCAN puts the magnetic metals Cr, Fe and Co too low in energy beside many of their compounds, so one that has been made can seem unstable, most of all where that element is among its competing phases.", "Plain r²SCAN's moments in the antiferromagnetic metals that we tested were about right where the measured ones are large, but 1 to 2 μB too high where those are about 2 μB or less. Plain r²SCAN also gives moments, small or large, to many metals that have no magnetic order."], "caution": "Some of these results are doubtful; see the notes after them.", "values": {"magnetic_order": "antiferromagnetic", "kind_of_order_is_decided_in_this_method": true, "net_moment_μB_per_formula_unit": 0.0, "site_moments_μB": {"Co1": [0.96, -0.96], "Co2": [0.05, -0.05, 0.0]}, "list_of_orders": [{"order": "the ground state's order (spins opposed in half of the Co1–Co1 pairs at 4.20 Å)", "energy_meV_per_magnetic_atom": -27}, {"order": "no moments", "energy_meV_per_magnetic_atom": 0}]}, "structure": {"cell": {"a": 4.212, "c": 9.582}, "sites": [["La", "2g", 0, 0.5, 0.2587], ["Co", "1a", 0, 0, 0], ["Co", "2g", 0, 0.5, 0.6099], ["Ru", "1b", 0.5, 0.5, 0], ["As", "1c", 0.5, 0.5, 0.5], ["As", "1d", 0, 0, 0.5], ["As", "2g", 0, 0.5, 0.8627]], "relaxed_in": "r²SCAN", "starting_structure": "a calculated one from the Alexandria database"}, "ground_state": {"method": "r²SCAN", "program": "dft", "energy_above_hull_meV_per_atom": 116}, "notes_on_the_results": {"notes": ["By their coarse meshes of k-points, the list's energies can be several meV off.", "Spins are opposed in half of the Co1–Co1 pairs at 4.21 Å and in all at 5.96 Å. The spins form alternating (100) layers, 4.2 Å apart.", "This is the lowest state found from eight collinear starts. The list's distances and energies, per magnetic atom, are from rougher runs with fewer k-points, on the structure relaxed from parallel spins. With the two compared states relaxed and with the full k-points, this state lies 28 meV per magnetic atom below the state without moments. The atoms that count as magnetic here are 1/3 of the Co."]}}